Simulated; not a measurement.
{"formula": "Sm9Ga4", "space_group": "I4/m", "property": "surface energy and work function", "of": {"face": "(1 0 0)", "termination": "half a plane of Sm, with Sm at 1.11 Å and SmGa at 1.35 Å beneath it as cut"}, "method": {"name": "r²SCAN on a slab", "program": "our DFT code", "known_error": "In our r²SCAN tests, work functions were 0.2 eV too low on average and up to 0.7 (37 faces of 16 crystals), and five elements' mean surface energies within 21% of measurement; compounds' are untested."}, "notes": ["The surface stress is rough: in our test on one face of a metal, it went from 0.8 to 1.9 N/m with the mesh and the thickness.", "The cut leaves half of one plane on each side, and a face that ends in a whole plane can have very different values.", "The cut breaks 23.1 Sm–Sm (3.62 to 3.90 Å) and 13.2 Sm–Ga (2.98 to 3.75 Å) bonds per nm², for the two new faces together.", "The slab is bare and stoichiometric. A learned potential (PET-OMat) chose its cut and starting positions, from which r²SCAN relaxed it. A reconstruction may have been missed, and no other thickness was tried.", "The remaining notes are on the crystal's structure and ground state.", "Sm is calculated as trivalent, with its 4f electrons held in the core, so their moment and levels are left out. Its PAW file is pslibrary's, regenerated with an added f projector that was set by agreement with VASP."], "values": {"surface_energy_J_per_m2": 1.06, "work_function_eV": 3.26, "tensile_surface_stress_averaged_over_directions_N_per_m": 1.0, "outer_atoms_move_out_from_slab_middle_A": {"Sm": -0.28}}, "structure": {"cell": {"a": 11.911, "c": 5.097}, "sites": [["Sm", "2a", 0, 0, 0], ["Sm", "8h", 0.093, 0.373, 0], ["Sm", "8h", 0.3158, 0.6127, 0], ["Ga", "8h", 0.1134, 0.7689, 0]], "relaxed_in": "r²SCAN", "starting_structure": "a measured one from the Crystallography Open Database", "slab": {"atoms": 52, "thickness_A": 11.9, "surface_cell": {"a": 10.19, "b": 11.91, "gamma": 90.0}}}, "ground_state": {"method": "r²SCAN", "program": "our DFT code", "energy_above_hull_meV_per_atom": 2, "magnetic_order_without_4f_moments": "none"}, "notes_on_the_results": {"notes": ["Another cut of this face gives 1.08 J/m², as the mean of its two sides."]}, "run_times": {"this_property": ["The learned potential PET-OMat, first guess at the structure, which DFT may not use (13 atoms): 9 s on 4 vCPUs (AMD EPYC).", "The learned potential PET-OMat, screening and relaxations of candidate slabs, 3 runs (at most 112 atoms): from 54 s (1 face) to 6.2 min (13 faces) on 16 vCPUs (AMD EPYC), summing to 8.3 min.", "Our DFT code, r²SCAN relaxation in a fixed cell, 5 runs (cell with vacuum): from 69 s (65 atoms, 16 k-points, 6 steps) to 4.7 min (52 atoms, 20 k-points, 7 steps) on 16 vCPUs (AMD EPYC), summing to 11 min.", "Our DFT code, r²SCAN single point, 10 runs: from 30 s (13 atoms, 605 k-points) to 5.0 min (52 atoms, 42 k-points, cell with vacuum) on 16 vCPUs (AMD EPYC), summing to 18 min.", "Together these used 10 vCPU-hours.", "These runs were for 5 cuts of its faces together."]}}